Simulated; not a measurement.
{"formula": "PbInS2Br", "space_group": "P2_1/m", "property": "one free layer's structure and bands, and the energy to peel it off the crystal", "method": {"name": "r²SCAN+rVV10, with HSE06 for the gap that is marked so", "program": "dft", "known_error": "In our tests its exfoliation energies lay within the wide scatter of measurements for three crystals and 35% under the one measurement for a fourth, the gaps of 11 monolayers were on average a fifth narrower than tunnelling spectra give on a substrate (which itself narrows them), and the ionisation energies of three dichalcogenides were within 0.15 eV of the usual values on a substrate, so that with the narrow gaps their affinities came out 0.4 to 0.6 eV too large, while wide-gap BN's ionisation energy was 1.5 eV too small. Those tests were all without HSE06."}, "notes": ["Here k is in the reciprocal vectors of the layer's cell.", "The layer's other figures leave out spin–orbit coupling.", "The shortest contact between the crystal's layers is S–Br.", "The layer was relaxed with about 14 Å of vacuum between its images, keeping its symmetry, and wasn't tested for distortions or unstable vibrations. Its cell is converged to about 0.3% by its stress, with any steps made between relaxations in fixed cells.", "The space group and the ground state are the bulk crystal's, as are the sizes of the errors in the later notes, though their warnings about the method hold for the layer too."], "caution": "Some of these results are doubtful; see the notes after them.", "values": {"exfoliation_energy_meV_per_Å2": 21.1, "exfoliation_energy_meV_per_atom": 94, "layer_band_gap_eV": 2.4, "layer_gap_is_direct": false, "layer_least_direct_gap_eV": 2.6, "layer_valence_top_at": "a point near k = (0.37, 0.5)", "layer_conduction_bottom_at": "Γ", "layer_band_gap_hse06_eV": 2.94, "layer_band_gap_with_spin_orbit_eV": 2.31, "layer_ionisation_energy_eV": 6.33, "layer_electron_affinity_eV": 3.93, "layer_magnetic_order": "none", "layer_thickness_between_outermost_nuclei_Å": 6.14, "layer_strain_when_freed_percent": {"least": -1.8, "greatest": 2.0}, "layer_spacing_in_the_crystal_Å": 6.34, "shortest_contact_between_layers_Å": 3.43}, "structure": {"free_layer": {"layer_group_in_its_standard_setting": "p2_1/m11", "cell": {"a": 5.64, "b": 7.886, "gamma": 90.0}, "columns": ["element", "x", "y", "height_Å"], "atoms": [["Pb", 0.75, 0.1076, -1.457], ["Pb", 0.25, 0.8924, 1.457], ["In", 0.75, 0.6439, -0.626], ["In", 0.25, 0.3561, 0.626], ["S", 0.25, 0.0963, -0.738], ["S", 0.25, 0.6336, -0.443], ["S", 0.75, 0.3664, 0.443], ["S", 0.75, 0.9036, 0.738], ["Br", 0.75, 0.7235, -3.071], ["Br", 0.25, 0.2765, 3.071]], "relaxed_in": "r²SCAN+rVV10"}, "bulk_crystal": {"cell": {"a": 6.385, "b": 5.531, "c": 8.034, "beta": 83.46}, "sites": [["Pb", "2e", 0.2491, 0.25, 0.0908], ["In", "2e", 0.0856, 0.25, 0.642], ["S", "2e", 0.8917, 0.25, 0.9245], ["S", "2e", 0.9475, 0.25, 0.3699], ["Br", "2e", 0.4764, 0.25, 0.6882]], "relaxed_in": "r²SCAN+rVV10", "starting_structure": "a calculated one from the Alexandria database"}}, "ground_state": {"method": "r²SCAN+rVV10", "program": "dft", "energy_above_hull_meV_per_atom": 87, "magnetic_order": "none"}, "notes_on_the_results": {"notes": ["The crystal's layers may have a better stacking, from which peeling would take more, but the search for it didn't settle.", "Where the edges lie is less sure than the gap, since other valleys may come close.", "In HSE06, by the DFT code, at the same positions and without spin–orbit coupling, the layer's gap is 2.94 eV, indirect by 0.18 eV. The crystal's gap in HSE06 is 2.28 eV.", "In the DFT code's r²SCAN+rVV10, the layer's gap is 2.31 eV with spin–orbit coupling and 2.40 eV without.", "The remaining notes are on the crystal's structure and ground state.", "The crystal's relaxation moved far from the starting structure.", "Spin–orbit coupling narrows the gap in r²SCAN+rVV10 little, if at all. In our tests on such compounds of Pb, Bi or Po, that gap was typically 20 to 30% narrower than HSE06's, which may itself be too wide."]}, "run_times": {"this_property": ["r²SCAN+rVV10 single point, 17 runs (10 atoms): from 11 s (60 k-points) to 22 s (12 k-points, cell with vacuum) on 4 vCPUs (Intel Xeon), summing to 4.5 min.", "r²SCAN+rVV10 relaxation in a fixed cell, 5 runs (10 atoms, 12 k-points, cell with vacuum): from 11 s (7 steps) to 26 s (5 steps) on 16 vCPUs (Intel Xeon), summing to 85 s.", "r²SCAN+rVV10 single point with band energies, 4 runs (10 atoms, 12 k-points, cell with vacuum): from 13 s (bands at 19 k-points) to 33 s (bands at 45 k-points) on 16 vCPUs, summing to 90 s.", "HSE06 single point with band energies (10 atoms, 12 k-points, bands at 4 k-points, cell with vacuum): 31 s on 32 vCPUs (Intel Xeon).", "HSE06 single point with band energies (10 atoms, 36 k-points, bands at 3 k-points): 22 s on 16 vCPUs (Intel Xeon).", "r²SCAN+rVV10+SOC single point with band energies (10 atoms, 8 k-points, bands at 14 k-points, cell with vacuum): 26 s on 16 vCPUs (Intel Xeon).", "Together these used 94 vCPU-minutes."]}}